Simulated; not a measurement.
{"formula": "MnTaO4", "space_group": "P2/c", "property": "magnetocrystalline anisotropy and orbital moments", "method": {"name": "r²SCAN with spin–orbit coupling, in the projected form, by second variation", "program": "dft", "known_error": "Our tests hardly cover such a crystal, and so don't give its error. r²SCAN has no unique form for spins that can tilt. On 60 random magnets with small cells, in the DFT code but with older PAW data and coarser k-meshes, the spin–orbit part in its multicollinear form, which we trust less, differed from the projected form's by a median of 21%, and had the other sign for 6. In the projected form, second variation came within 10% of self-consistent runs for 56 of the 58 of those that had both."}, "notes": ["Spin–orbit coupling is added to the collinear state by second variation. In r²SCAN the spin moments within atomic spheres are Mn ±3.25 μB. This calculation leaves out the U, so its moments and gap differ from the ground state's. Without spin–orbit coupling, and on a rough k-mesh, the gap is about 0.6 eV.", "With so heavy an element, second variation can be a third off a self-consistent result.", "The anisotropy is for 0 K, and includes the dipolar energy. We haven't tested the orbital moments against measurements.", "An element's sites are numbered as they come in the structure.", "The remaining notes are on the crystal's structure and ground state.", "In our tests on oxides, the gap in r²SCAN with a U missed measured ones by 0.5 eV on average, and was about as often too wide as too narrow.", "r²SCAN+U can choose the wrong magnetic order, or give one to a crystal that really has none."], "caution": "Some of these results are doubtful; see the notes after them.", "structure": {"cell": {"a": 4.653, "b": 5.695, "c": 4.977, "beta": 92.21}, "sites": [["Mn", "2e", 0, 0.1575, 0.25], ["Ta", "2f", 0.5, 0.6681, 0.25], ["O", "4g", 0.2277, 0.124, 0.5714], ["O", "4g", 0.2779, 0.3866, 0.072]], "relaxed_in": "r²SCAN+U (U = 1.7 eV on Mn)", "starting_structure": "a calculated one from the Alexandria database"}, "values": {"anisotropy_constant_MJ_per_m3": 0.11, "anisotropy_energy_meV_per_magnetic_atom": 0.044, "easy_axis": "[1 0 −0.71]", "hard_axis": "[0.83 0 1]", "direction_is_clear_of_the_known_error": false, "orbital_moments_μB": {"spins along [1 0 −0.71]": {"Mn": -0.024, "O1": -0.003}, "spins along b": {"Mn": -0.021, "O1": -0.002}}}, "ground_state": {"method": "r²SCAN+U", "program": "dft", "energy_above_hull_meV_per_atom": 8, "magnetic_order": "antiferromagnetic"}, "notes_on_the_results": {"notes": ["In the calculated order, spins are opposed in all of the Mn–Mn pairs at 3.07 Å. The real crystal's pattern can be another.", "These values may be far off, even in sign, since it is an insulator whose Mn has 4 of one spin's d orbitals, and none of the other's, over 80% full.", "The easiest direction comes out as [1 0 −0.71]. Spins along b cost 0.044 meV per magnetic atom more, and along [0.83 0 1], the hardest, 0.899. The barrier between the first two is K = 0.106 MJ/m³, to within about 0.002 from the k-points and their smearing. K is less than semilocal functionals usually miss by in an insulator, so which direction is easier isn't settled.", "In meV per magnetic atom, the energy along b less that along [1 0 −0.71] is made of +0.0338 from spin–orbit coupling in second variation and +0.0098 from the dipolar fields between the atoms (without a sample's shape). Half the change in each element's spin–orbit energy is Mn −0.0229, Ta +0.0530, O +0.0018. That splits what two elements cause together equally between them, and would add up to the first part if second order were exact.", "Orbital moments are means over a site's atoms, projected on orthogonalised (Löwdin) atomic orbitals, in second variation, and positive where parallel to the atom's spin.", "The dipolar part is summed over the spin density of the run without spin–orbit coupling. It leaves out each atom's field on itself, taking an atom to be all the points that lie nearest to it. With touching spheres as the atoms, it would be +0.0066 meV per magnetic atom, in place of +0.0098.", "In its projected form, r²SCAN sees the spin density only along the direction that is being tested, so a tilt of the spins away from that direction has no exchange field.", "The finest k-mesh has 600 points, with a smearing of 0.05 eV. The directions are compared by their free energies at that smearing. The PAW data and the cutoff, of 594 eV, are the defaults of the DFT code.", "The remaining notes are on the crystal's structure and ground state.", "The crystal lies 8 meV per atom above another structure of this formula, one from the Materials Project in space group P-1."]}, "run_times": {"this_property": ["r²SCAN single point (24 atoms, 75 k-points, spin-polarised): 62 s on 8 vCPUs (Intel Xeon).", "NumPy and SciPy, dipolar sum over the spin density: 23 s on 8 vCPUs (Intel Xeon).", "r²SCAN single point with force-theorem magnetic anisotropy, continued from the converged state (24 atoms, 75 k-points, 600-point k-mesh for the non-self-consistent bands, spin-polarised): 9.7 min on 8 vCPUs (Intel Xeon).", "Together these used 89 vCPU-minutes."]}}